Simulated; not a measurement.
{"formula": "ScNi4Cu2", "space_group": "I4/mmm", "property": "optical response and colour of a metal", "method": {"name": "r²SCAN", "program": "dft", "known_error": "In our tests on 21 metals, its reflectance near 633 nm missed the measured one by 4 percentage points in the median, but by 19 to 28 in copper, TiN and AuAl₂, and in an earlier test by 38 in VN."}, "notes": ["The spectrum is that of independent particles, without local fields or spin–orbit coupling. The free electrons' damping isn't calculated, but taken as 0.1 eV. The transitions between bands are smeared by 0.1 eV, and their lifetimes, which would smooth peaks and dips, are left out.", "A reflectance is a flat surface's at normal incidence, and the colour is that of its mirror reflection in daylight. They and ε are means over polarisations. The film is free-standing and has that mean ε, and the sunlight is AM1.5G. The sphere is far smaller than the wavelength, and a value for a range is a mean over photon energy. The dip is the lowest clear local minimum from 390 to 750 nm, and its place is only rough.", "r²SCAN puts the filled d bands of Cu too high, so any transitions from them begin too low, in a true metal by some tenths of an eV.", "The lowest plasmon is taken as the first energy at which ε₁ rises through zero with an ε₂ under 2, or under 5 if that zero is sharp."], "values": {"unscreened_plasma_energy_of_free_electrons_eV": 3.23, "least_unscreened_plasma_energy_over_polarisations_eV": 3.06, "polarisation_of_plasmon_and_onset": "along c", "lowest_plasmon_eV": null, "interband_onset_eV": null, "reflectance_percent": {"450 nm": 58, "550 nm": 62, "633 nm": 63, "650 nm": 63}, "permittivity_at_633_nm": {"ε1": -6.4, "ε2": 26}, "dip_in_reflectance": {"wavelength_nm": 400, "reflectance_percent": 56}, "interband_ε2": {"0.5 eV": 101, "0.75 eV": 58, "1 eV": 51, "1.25 eV": 44, "1.5 eV": 33, "2 eV": 25, "3 eV": 14, "5 eV": 7.4}, "plasmonic_quality_−ε1/ε2_at_633_nm": 0.25, "colour_CIELAB": {"L*": 83, "a*": 0, "b*": 4, "C*": 4}, "sunlight_absorbed_by_an_opaque_piece_percent": 35, "daylight_through_a_10_nm_film_percent": 20, "width_of_hyperbolic_range_eV": 0.0, "absorption_of_a_small_sphere_in_water_um2_per_um3": {"400 to 700 nm": 15, "700 to 1350 nm": 3.9}, "mean_interband_ε2_from_800_to_2500_nm": 53}, "structure": {"cell": {"a": 6.016, "c": 4.713}, "sites": [["Sc", "2a", 0, 0, 0], ["Ni", "8h", 0.3044, 0.3044, 0], ["Cu", "4d", 0, 0.5, 0.25]], "relaxed_in": "r²SCAN", "starting_structure": "a calculated one from the Alexandria database"}, "ground_state": {"method": "r²SCAN", "program": "dft", "energy_above_hull_meV_per_atom": 109, "magnetic_order": "none"}, "notes_on_the_results": {"notes": ["The free electrons' plasma energy is 3.23 eV (3.1 across c and 3.5 along c). The plasmon is given for light polarised along c, where the crystal conducts best. That polarisation's ε₁ first rises through zero at 0.79 eV, but with an ε₂ of 54 that is too damped to count as a plasmon. That polarisation has no plasmon up to 24 eV.", "Up to 8 eV, the mean ε₂ of the transitions between bands has a local peak of 7.7 at 4.8 eV. For light polarised along c, the ε₂ of the transitions between bands is already over 1 at 0.3 eV, the lowest energy that is looked at, so no onset is given.", "At 633 nm, depending on the polarisation, it reflects 64% across c and 60% along c, a contrast of 4 points.", "Between 0.5 and 5 eV, a small sphere of it in water absorbs with its most prominent peak at 4.36 eV, where its cross-section for each volume is 76 μm² per μm³ and ε is −2.2 + 5.7i for the polarisation that absorbs most. The sphere's plasmon needs ε₁ near −3.5 and a small ε₂.", "From 0.80 eV to 1.03 eV, ε₁ is negative for one polarisation and positive for another, and that is the widest of several such stretches. But to count as hyperbolic it has to be larger in size than ε₂ in both, and no such range is 0.05 eV wide. Within that stretch it comes nearest at 0.87 eV, where ε is −5.4 + 57i across c and 0.67 + 52i along c."]}, "run_times": {"this_property": ["r²SCAN single point with independent-particle optics (7 atoms, 9×9×9 k-mesh, 115 bands, k·p interpolation between the k-points): 1.9 min on 4 vCPUs (Intel Xeon)."]}}